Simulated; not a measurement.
{"formula": "Hf6FeSi2", "space_group": "P-62m", "property": "electric field gradients and quadrupole couplings", "method": {"name": "r²SCAN", "program": "dft", "known_error": "In our tests on 74 crystals, none a known magnet or with a U, 83 quadrupole couplings lay typically 10% from the measured ones, but small ones can be far off, and in four salts with nearly degenerate d orbitals Fe's Mössbauer splittings were mostly 1.6 to 3 times too large."}, "notes": ["The gradients are for atoms at rest. Vzz is the tensor's principal value of largest size. A coupling is the size of eQVzz/h, for the isotope's tabulated quadrupole moment Q (Stone, IAEA, INDC(NDS)-0833, 2021). A site's number counts its element's sites in the structure's order.", "Spin–orbit coupling is left out, which can move the gradients at and beside Hf. In our tests it moved some heavy elements' by next to nothing, and Bi's in Bi₂Se₃ by over half.", "The gradients are those of the magnetic state, whose order, uneven filling of the orbitals or slight distortion can give a site a gradient or an asymmetry that the structure's symmetry forbids. Where it makes a site's atoms differ, the largest is given. An NQR line leaves out the hyperfine field of that order, which would split it.", "The remaining notes are on the crystal's structure and ground state.", "r²SCAN puts the magnetic metals Cr, Fe and Co too low in energy beside many of their compounds, so one that has been made can seem unstable, most of all where that element is among its competing phases.", "r²SCAN can give a metal moments that are too large, or that the real one lacks, and can choose the wrong order."], "caution": "Some of these results are doubtful; see the notes after them.", "structure": {"cell": {"a": 7.384, "c": 3.555}, "sites": [["Hf", "3f", 0.4079, 0, 0], ["Hf", "3g", 0.7483, 0, 0.5], ["Fe", "1a", 0, 0, 0], ["Si", "2d", "1/3", "2/3", 0.5]], "relaxed_in": "r²SCAN", "starting_structure": "a calculated one from the Alexandria database"}, "values": {"sites": {"Hf1": {"Vzz_1e21_V_per_m2": 8.27, "asymmetry": 0.49, "Vzz_axis": "at right angles to c", "isotope": "177Hf", "quadrupole_coupling_size_MHz": 674, "highest_NQR_line_MHz": 141}, "Hf2": {"Vzz_1e21_V_per_m2": -4.32, "asymmetry": 0.31, "Vzz_axis": "along c", "isotope": "177Hf", "quadrupole_coupling_size_MHz": 352, "highest_NQR_line_MHz": 74.8}, "Fe": {"Vzz_1e21_V_per_m2": 4.57, "asymmetry": 0.0}, "Si": {"Vzz_1e21_V_per_m2": 1.64, "asymmetry": 0.0}}}, "ground_state": {"method": "r²SCAN", "program": "dft", "energy_above_hull_meV_per_atom": 109, "magnetic_order": "ferromagnetic"}, "notes_on_the_results": {"notes": ["At Fe and Si, a coarser mesh of k-points may change the gradient by up to a quarter, or by 0.04 × 10²¹ V/m² where it is small."]}, "run_times": {"this_property": ["r²SCAN single point with electric field gradients, 2 runs (9 atoms, spin-polarised): 74 s (1,458 k-points) and 2.2 min (2,783 k-points) on 16 vCPUs (AMD EPYC)."]}}